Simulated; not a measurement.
{"material": "amorphous SrTiO₃", "defect": "interstitial Li", "method": "These results are calculated by density functional theory, in the hybrid HSE06 unless a key names another functional. The film is modelled by 6 periodic cells, with no surface, which were chosen from 8 for a low energy and a wide gap. First the learned potential PET-MAD-S 1.6 quenched them from the melt at about 60 K/ps, with springs to keep hot anions from pairing. r²SCAN then aged each by keeping whichever of over 100 local disturbances lowered it, and r²SCAN+rVV10 relaxed it to zero stress. Plain r²SCAN then relaxed its atoms once more. Each site is a random hollow of a cell. The film only relaxes about the defect, and isn't melted or annealed with it, so an impurity that was there during growth may be bonded otherwise. The search can move the defect by a bond or more, and to another place at each charge. Our plane-wave PAW DFT code relaxed each charge at fixed volume and spin, first in r²SCAN (500 eV) from distorted starts and from the neighbouring charges' structures, and then in HSE06 (450 eV) from the best of those, at Γ. Spin–orbit coupling and zero-point motion are left out. Charged cells have Kumagai and Oba's correction, and vertical levels that of Gake et al., both in our own code, with the film's dielectric constants from perturbation theory in r²SCAN, at Γ in one to three of its cells.", "known_error": "In our tests, mostly on vacancies, H and main-group guests in oxides and nitrides, a site's thermodynamic level in HSE06 moved by 0.05 eV in VASP at the same structures (root mean square), by 0.2 in a cell four times as large, and by 0.2 with 60% more starts, which moved a mean of six sites by 0.1. Most hardly moved, and a few by 1 eV or more. Those starts moved HSE06's vertical levels by 0.4 eV, and formation energies in both HSE06 and r²SCAN by 0.2, apart from two sites in Si₃N₄. Where we compared them, HSE06's gaps of such cells lay from about 1.5 eV under measured ones (SiO₂ and AlN) to about 1 over (Nb₂O₅), so whether a level near an edge is in a real film's gap isn't settled.", "check_against_measurements": "In HSE06, eleven vertical levels in amorphous oxides were 0.9 eV from measured absorption, photoemission and detrapping energies (root mean square), which misses our bar of 0.6, though an absorption also has the attraction that these leave out. The error in a change was 1.2 eV, against 2.1 for predicting none. HSE06's thermodynamic levels in two silicate glasses failed against redox potentials in melts: under 80% of pairs were in order, and changes were worse than predicting none. A melt compensates each charge and these cells don't, and the errors follow the defect's charge, by about 1 eV for each unit.", "definitions": "A level is the Fermi level at which two relaxed charges are equal in energy, whatever barrier lies between them. A vertical level keeps the atoms of its first charge, and has no attraction between electron and hole. Each method's edges are its own highest filled and lowest empty levels of the same cell with nothing added. They can be tail states, and they and the film's own traps can lie on the miscoordinated atoms that a fast quench leaves. U is the level at which a charge gains an electron less that at which it loses one. It is given only at sites where every carrier is on or beside the defect, and the spin on the Li changes in both steps with no bond between anions made or broken, so its mean needn't be the difference of the mean levels. A carrier counts as spread if under about half of it lies in a sphere of 15 atoms' volume. So small a cell can't hold a shallow, hydrogen-like state. A state with no unpaired electron is spin-restricted. Each method has its own state of each charge, which is the lowest that it found, except that one with a spread carrier has to be 0.7 eV lower to count, and one with a carrier trapped elsewhere 0.5 eV. Charges that weren't tried can be lower, as the film itself can trap further carriers. A bond is any contact within 0.45 Å of the covalent radii's sum that no third atom bridges at over 80°. Formation energies have the Fermi level at the method's own valence edge, and exchange atoms with bcc Li. They leave out what the glass itself gained, where undoing the defect shows a gain. If the Li held all the change, its formal valence would be the charge.", "charges_tried": ["+1", "0"], "sites": 6, "levels": [{"charges": "+1/0", "above_valence_edge_in_hse06_ev": {"mean": 3.96, "standard_deviation": 0.21, "sites": 6}, "below_conduction_edge_in_hse06_ev": {"mean": 0.85, "standard_deviation": 0.09, "sites": 6}, "above_valence_edge_by_site_in_hse06_ev": [4.08, 4.23, 3.65, 3.94, 4.05, 3.8], "above_valence_edge_where_all_carriers_are_on_or_beside_the_defect_in_hse06_ev": {"mean": 4.16, "standard_deviation": 0.11, "sites": 2}, "above_valence_edge_in_r2scan_ev": {"mean": 3.26, "standard_deviation": 0.16, "sites": 6}, "notes_on_hse06": ["At 4 of the 6 sites a carrier lies mainly on the film's atoms beyond the defect's first neighbours at charge 0, in a trap that the film has anyway or that the defect made.", "At 2 of the 6 sites the spin changes on the atoms beside the Li, and hardly on the Li itself."]}], "vertical_levels": [{"from_charge": "0", "to_charge": "+1", "above_valence_edge_in_hse06_ev": {"mean": 2.71, "standard_deviation": 0.37, "sites": 2}, "below_conduction_edge_in_hse06_ev": {"mean": 2.19, "standard_deviation": 0.22, "sites": 2}, "above_valence_edge_by_site_in_hse06_ev": [2.45, 2.97, null, null, null, null], "notes_on_hse06": ["At 4 of the 6 sites there is no value, as a carrier lay away from the defect, the orbital nearest the gap wasn't the defect's, the changed state wasn't found on it, or a calculation failed. The mean leaves such sites out."]}], "states_in_hse06": [{"charge": "+1", "sites_where_it_is_the_lowest_of_the_charges_tried_somewhere_in_the_gap": 6, "sites_by_unpaired_electrons": {"0": 6}, "bonds_of_the_added_Li": {"O": {"mean_number": 3.7, "mean_length_angstrom": 1.96}}, "formation_energy_in_r2scan_ev": {"mean": -3.64, "standard_deviation": 0.46, "sites": 6}}, {"charge": "0", "sites_by_where_its_carriers_lie": {"some trapped elsewhere in the film": 4, "on or beside the defect": 2}, "sites_where_it_is_the_lowest_of_the_charges_tried_somewhere_in_the_gap": 6, "sites_by_unpaired_electrons": {"1": 6}, "sites_by_element_with_most_spin": {"Ti": 6}, "the_guests_spin_and_bonds_are_of": "the 2 of these sites with no carrier elsewhere", "spin_on_the_added_Li_where_the_state_has_unpaired_electrons": {"mean": 0.01, "standard_deviation": 0.01, "sites": 2}, "bonds_of_the_added_Li": {"O": {"mean_number": 3.5, "mean_length_angstrom": 1.95}, "Sr": {"mean_number": 0.5, "mean_length_angstrom": 2.94}}, "formation_energy_in_r2scan_ev": {"mean": -0.38, "standard_deviation": 0.6, "sites": 6}}], "film": {"cells": 6, "atoms_in_a_cell": {"O": 63, "Sr": 21, "Ti": 21}, "atoms_of_all_its_cells_by_number_of_bonds_in_r2scan": {"O": {"2": 2, "3": 56, "4": 251, "5": 65, "6": 4}, "Sr": {"4": 1, "5": 1, "6": 40, "7": 49, "8": 28, "9": 6, "11": 1}, "Ti": {"4": 16, "5": 76, "6": 34}}, "density_in_r2scan_rvv10_g_per_cm3": 4.22, "static_dielectric_constant_in_r2scan": 15.33, "electronic_dielectric_constant_in_r2scan": 3.77, "gap_in_hse06_ev": 4.81, "gap_in_r2scan_ev": 3.46, "cells_found_to_trap_one_hole_stably_with_nothing_added_in_hse06": "6 of 6", "level_of_that_hole_above_valence_edge_in_hse06_ev": {"mean": 0.97, "standard_deviation": 0.1, "sites": 6}, "cells_found_to_trap_one_electron_stably_with_nothing_added_in_hse06": "6 of 6", "level_of_that_electron_above_valence_edge_in_hse06_ev": {"mean": 4.03, "standard_deviation": 0.15, "sites": 6}}, "run_times": ["a batch of r²SCAN relaxations in our DFT code, 53 runs (105 to 106 atoms): 13 to 1,224 s each on 16 vCPUs (AMD EPYC, Intel Xeon).", "a batch of HSE06 relaxations in our DFT code, 27 runs (105 to 106 atoms): 44 to 1,058 s each on 16 vCPUs (AMD EPYC, Intel Xeon).", "a batch of HSE06 single points in our DFT code, 2 runs (106 atoms): 40 to 42 s each on 16 vCPUs (AMD EPYC)."]}